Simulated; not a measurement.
{"formula": "SnO2", "space_group": "P4_2/mnm", "property": "the optical frequencies, with the atoms that move in each", "method": {"name": "lattice dynamics at Γ, starting from the crystal as relaxed in vdW-DF3-opt2", "program": "VASP 6.6.1", "run_in": "vdW-DF3-opt2", "as_run": ["VASP calculated the vibrations at Γ from displacements in vdW-DF3-opt2, for the relaxed crystal."], "in_general": "The harmonic frequencies at the zone centre of the primitive cell are calculated in the ground state's own method and magnetic order, for a metal or an insulator. They leave out the longitudinal shift, anharmonicity and the rest of the zone, so they can't show that a crystal is stable. Against 15 or more crystals' measurements, r²SCAN's and HSE06's highest frequency was typically 2 or 3% off, more if soft. Our DFT code gives the force constants, or VASP the forces on displaced atoms, from which our own scripts take them. The scripts impose the crystal's symmetry and the acoustic sum rule, and find the modes."}, "notes": ["VASP calculated the vibrations at Γ from displacements in vdW-DF3-opt2, for the relaxed crystal."], "values": {"lowest_optical_vibration_at_Γ_in_cm⁻¹": 98, "highest_vibration_at_Γ_without_the_longitudinal_shift_in_cm⁻¹": 727}, "structure": {"cell": {"a": 4.783, "c": 3.229}, "sites": [["Sn", "2a", 0, 0, 0], ["O", "4f", 0.3062, 0.3062, 0]], "relaxed_in": "vdW-DF3-opt2", "starting_structure": "a measured one from the Crystallography Open Database"}, "notes_on_the_results": {"notes": ["Optical vibrations at Γ in cm⁻¹, each with the element that has the largest share of its kinetic energy: 98 (100% O), 142 (92% Sn), 217 (×2, 80% O), 270 (×2, 93% Sn), 341 (100% O), 441 (79% O), 450 (×2, 100% O), 540 (92% O), 571 (×2, 92% O), 605 (100% O), 727 (100% O). In a polar crystal these are the transverse frequencies.", "Each element's frequency in cm⁻¹, if one of its atoms moved in every primitive cell, all in step, with the other atoms held, as a root mean square over sites and directions: Sn 219 and O 460. That leaves out the forces between an atom and its own copies, the nearest 3.2 Å away, so an atom that moved alone could be far faster. The root mean square of all the frequencies at Γ, with the three acoustic ones as zero, is 396 cm⁻¹."]}, "run_times": {"this_calculation": ["VASP, vdW-DF3-opt2 forces in one displaced cell for Γ phonons, 5 runs (6 atoms, 300 k-points): 64 to 97 s each on 16 vCPUs, summing to 6.8 min."]}}